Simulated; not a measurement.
{"series": "on bare TiN(100): BL₃ dissociates at its bond to L", "what_changes": "the ligand L", "about": "These values are gathered from the members' own records, and the series may have further members that aren't given here. A pair of members is compared in the methods that have both. The methods disagree on it if two put it in opposite orders, each by more than any stated margin, and it's otherwise too close to tell if one is within that margin. Signs are counted likewise. A percentage is null where the mean size is within the margin. Agreement between methods doesn't show that they're right.", "quantities": [{"quantity": "the barrier from the lowest earlier minimum on the surface to the saddle, in eV", "methods_and_checks": ["Plane-wave PAW DFT on slabs in the DFT code, with no zero-point terms. A learned potential proposed the structures, r²SCAN+rVV10 converged them, and any other method is a single point on those. This sort of step missed our check against measurements. Against 10 barriers from the gas to the dissociation of H₂, CH₄ and NH₃ on elemental metals, derived from experiments, r²SCAN+rVV10 was off by 0.34 eV on average (55% of their mean size), and too low in 9. Of 24 differences over 0.3 eV between those cases, r²SCAN+rVV10 had the right sign in 24, and was off by 0.26 eV (35%) on average. Most of the references are for a rigid face, where ours relaxes. That of H₂ on Ru is on the way in from the gas, where ours is a later saddle. No precursor was checked. RPBE has no dispersion term, so can put a state that dispersion binds, as it does a large adsorbed molecule, far too high. The methods' agreement is therefore also counted without it."], "members": [{"member": "Cl", "note": "The program warned of one of its states in RPBE.", "r²SCAN+rVV10": 0.12, "rev-vdW-DF2": 0.13, "RPBE": 0.15}, {"member": "H (monomer)", "note": "The program warned of one of its states in RPBE.", "r²SCAN+rVV10": 1.56, "rev-vdW-DF2": 1.52, "RPBE": 1.61}], "agreement": {"margin": 0.03, "all methods but RPBE": {"on_each_member's_sign": {"agree": 2, "disagree": 0}, "on_each_pair's_order": {"agree": 1, "disagree": 0}}, "all methods": {"on_each_member's_sign": {"agree": 2, "disagree": 0}, "on_each_pair's_order": {"agree": 1, "disagree": 0}}, "rev-vdW-DF2 against r²SCAN+rVV10": {"on_each_member's_sign": {"agree": 2, "disagree": 0}, "on_each_pair's_order": {"agree": 1, "disagree": 0}, "mean_difference": -0.015, "mean_absolute_difference_as_percent_of_the_mean_size": 3.0, "mean_absolute_difference_in_changes_between_members_as_percent_of_their_mean_size": 3.5}, "RPBE against r²SCAN+rVV10": {"on_each_member's_sign": {"agree": 2, "disagree": 0}, "on_each_pair's_order": {"agree": 1, "disagree": 0}, "mean_difference": 0.04, "mean_absolute_difference_as_percent_of_the_mean_size": 4.8, "mean_absolute_difference_in_changes_between_members_as_percent_of_their_mean_size": 1.4}}}, {"quantity": "the largest rise on the whole way from the reactants to the products, any desorption included, in eV", "methods_and_checks": ["Plane-wave PAW DFT on slabs in the DFT code, with no zero-point terms. A learned potential proposed the structures, r²SCAN+rVV10 converged them, and any other method is a single point on those. This sort of step missed our check against measurements. Against 10 barriers from the gas to the dissociation of H₂, CH₄ and NH₃ on elemental metals, derived from experiments, r²SCAN+rVV10 was off by 0.34 eV on average (55% of their mean size), and too low in 9. Of 24 differences over 0.3 eV between those cases, r²SCAN+rVV10 had the right sign in 24, and was off by 0.26 eV (35%) on average. Most of the references are for a rigid face, where ours relaxes. That of H₂ on Ru is on the way in from the gas, where ours is a later saddle. No precursor was checked. RPBE has no dispersion term, so can put a state that dispersion binds, as it does a large adsorbed molecule, far too high. The methods' agreement is therefore also counted without it."], "members": [{"member": "Cl", "note": "The program warned of one of its states in RPBE.", "r²SCAN+rVV10": 0.12, "rev-vdW-DF2": 0.14, "RPBE": 0.19}, {"member": "H (monomer)", "note": "The program warned of one of its states in RPBE.", "r²SCAN+rVV10": 1.56, "rev-vdW-DF2": 1.52, "RPBE": 1.61}], "agreement": {"margin": 0.03, "all methods but RPBE": {"on_each_member's_sign": {"agree": 2, "disagree": 0}, "on_each_pair's_order": {"agree": 1, "disagree": 0}}, "all methods": {"on_each_member's_sign": {"agree": 2, "disagree": 0}, "on_each_pair's_order": {"agree": 1, "disagree": 0}}, "rev-vdW-DF2 against r²SCAN+rVV10": {"on_each_member's_sign": {"agree": 2, "disagree": 0}, "on_each_pair's_order": {"agree": 1, "disagree": 0}, "mean_difference": -0.01, "mean_absolute_difference_as_percent_of_the_mean_size": 3.6, "mean_absolute_difference_in_changes_between_members_as_percent_of_their_mean_size": 4.2}, "RPBE against r²SCAN+rVV10": {"on_each_member's_sign": {"agree": 2, "disagree": 0}, "on_each_pair's_order": {"agree": 1, "disagree": 0}, "mean_difference": 0.06, "mean_absolute_difference_as_percent_of_the_mean_size": 7.1, "mean_absolute_difference_in_changes_between_members_as_percent_of_their_mean_size": 1.4}}}, {"quantity": "the saddle's energy from the gas, in eV", "methods_and_checks": ["Plane-wave PAW DFT on slabs in the DFT code, with no zero-point terms. A learned potential proposed the structures, r²SCAN+rVV10 converged them, and any other method is a single point on those. This sort of step missed our check against measurements. Against 10 barriers from the gas to the dissociation of H₂, CH₄ and NH₃ on elemental metals, derived from experiments, r²SCAN+rVV10 was off by 0.34 eV on average (55% of their mean size), and too low in 9. Of 24 differences over 0.3 eV between those cases, r²SCAN+rVV10 had the right sign in 24, and was off by 0.26 eV (35%) on average. Most of the references are for a rigid face, where ours relaxes. That of H₂ on Ru is on the way in from the gas, where ours is a later saddle. No precursor was checked. RPBE has no dispersion term, so can put a state that dispersion binds, as it does a large adsorbed molecule, far too high. The methods' agreement is therefore also counted without it."], "members": [{"member": "Cl", "note": "The program warned of one of its states in RPBE.", "r²SCAN+rVV10": -2.31, "rev-vdW-DF2": -2.0, "RPBE": -0.74}, {"member": "H (monomer)", "rev-vdW-DF2": -0.83, "RPBE": -0.12}]}, {"quantity": "the adsorption energy, in eV", "methods_and_checks": ["Plane-wave PAW DFT on slabs in the DFT code, with no zero-point terms. A learned potential proposed the structures, r²SCAN+rVV10 converged them, and any other method is a single point on those. This sort of step missed our check against measurements. Against 10 barriers from the gas to the dissociation of H₂, CH₄ and NH₃ on elemental metals, derived from experiments, r²SCAN+rVV10 was off by 0.34 eV on average (55% of their mean size), and too low in 9. Of 24 differences over 0.3 eV between those cases, r²SCAN+rVV10 had the right sign in 24, and was off by 0.26 eV (35%) on average. Most of the references are for a rigid face, where ours relaxes. That of H₂ on Ru is on the way in from the gas, where ours is a later saddle. No precursor was checked. RPBE has no dispersion term, so can put a state that dispersion binds, as it does a large adsorbed molecule, far too high. The methods' agreement is therefore also counted without it."], "members": [{"member": "Cl", "note": "The program warned of one of its states in RPBE.", "r²SCAN+rVV10": -2.43, "rev-vdW-DF2": -2.14, "RPBE": -0.89}, {"member": "H (monomer)", "note": "The program warned of one of its states in RPBE.", "r²SCAN+rVV10": -2.53, "rev-vdW-DF2": -2.35, "RPBE": -1.73}], "agreement": {"margin": 0.03, "all methods but RPBE": {"on_each_member's_sign": {"agree": 2, "disagree": 0}, "on_each_pair's_order": {"agree": 1, "disagree": 0}}, "all methods": {"on_each_member's_sign": {"agree": 2, "disagree": 0}, "on_each_pair's_order": {"agree": 1, "disagree": 0}}, "rev-vdW-DF2 against r²SCAN+rVV10": {"on_each_member's_sign": {"agree": 2, "disagree": 0}, "on_each_pair's_order": {"agree": 1, "disagree": 0}, "mean_difference": 0.235, "mean_absolute_difference_as_percent_of_the_mean_size": 9.5, "mean_absolute_difference_in_changes_between_members_as_percent_of_their_mean_size": 110.0}, "RPBE against r²SCAN+rVV10": {"on_each_member's_sign": {"agree": 2, "disagree": 0}, "on_each_pair's_order": {"agree": 1, "disagree": 0}, "mean_difference": 1.17, "mean_absolute_difference_as_percent_of_the_mean_size": 47.2, "mean_absolute_difference_in_changes_between_members_as_percent_of_their_mean_size": 740.0}}}, {"quantity": "the reaction energy, in eV", "methods_and_checks": ["Plane-wave PAW DFT on slabs in the DFT code, with no zero-point terms. A learned potential proposed the structures, r²SCAN+rVV10 converged them, and any other method is a single point on those. This sort of step missed our check against measurements. Against 10 barriers from the gas to the dissociation of H₂, CH₄ and NH₃ on elemental metals, derived from experiments, r²SCAN+rVV10 was off by 0.34 eV on average (55% of their mean size), and too low in 9. Of 24 differences over 0.3 eV between those cases, r²SCAN+rVV10 had the right sign in 24, and was off by 0.26 eV (35%) on average. Most of the references are for a rigid face, where ours relaxes. That of H₂ on Ru is on the way in from the gas, where ours is a later saddle. No precursor was checked. RPBE has no dispersion term, so can put a state that dispersion binds, as it does a large adsorbed molecule, far too high. The methods' agreement is therefore also counted without it."], "members": [{"member": "Cl", "r²SCAN+rVV10": -2.64, "rev-vdW-DF2": -2.2, "RPBE": -1.03}, {"member": "H (monomer)", "r²SCAN+rVV10": -1.39, "rev-vdW-DF2": -1.17, "RPBE": -0.52}], "agreement": {"margin": 0.03, "all methods but RPBE": {"on_each_member's_sign": {"agree": 2, "disagree": 0}, "on_each_pair's_order": {"agree": 1, "disagree": 0}}, "all methods": {"on_each_member's_sign": {"agree": 2, "disagree": 0}, "on_each_pair's_order": {"agree": 1, "disagree": 0}}, "rev-vdW-DF2 against r²SCAN+rVV10": {"on_each_member's_sign": {"agree": 2, "disagree": 0}, "on_each_pair's_order": {"agree": 1, "disagree": 0}, "mean_difference": 0.33, "mean_absolute_difference_as_percent_of_the_mean_size": 16.4, "mean_absolute_difference_in_changes_between_members_as_percent_of_their_mean_size": 17.6}, "RPBE against r²SCAN+rVV10": {"on_each_member's_sign": {"agree": 2, "disagree": 0}, "on_each_pair's_order": {"agree": 1, "disagree": 0}, "mean_difference": 1.24, "mean_absolute_difference_as_percent_of_the_mean_size": 61.5, "mean_absolute_difference_in_changes_between_members_as_percent_of_their_mean_size": 59.2}}}]}